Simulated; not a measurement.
{"formula": "YbMn2O5", "space_group": "Pbam", "property": "a calculation that gave no result", "of": {"calculation": "small strains"}, "method": {"name": "small strains, for the crystal as relaxed in r²SCAN+U (U = 1.7 eV on Mn)", "program": "The DFT code for the ground state"}, "notes": ["The remaining notes are on the crystal's structure and ground state.", "r²SCAN binds trivalent Yb too weakly, by about 0.6 eV for each Yb atom beyond its usual error, and divalent YbCl₂ by 0.4, in our tests against measurement. It also puts Yb's filled 4f levels too high, which narrows the gap of a compound of divalent Yb or closes it.", "The ground state's band edges weren't searched for again with spin–orbit coupling, so its gap with that may be too wide. The ground state's two gaps alone don't show whether spin–orbit coupling has inverted the bands.", "r²SCAN+U can choose the wrong magnetic order, or give one to a crystal that really has none."], "caution": "The crystal's structure or ground state is in some doubt; see the notes after the results.", "structure": {"cell": {"a": 7.184, "b": 8.438, "c": 5.66}, "sites": [["Yb", "4g", 0.1333, 0.3293, 0], ["Mn", "4e", 0, 0, 0.2535], ["Mn", "4h", 0.0879, 0.6515, 0.5], ["O", "4f", 0, 0.5, 0.2686], ["O", "4g", 0.1634, 0.0572, 0], ["O", "4h", 0.1502, 0.0702, 0.5], ["O", "8i", 0.1083, 0.794, 0.2407]], "relaxed_in": "r²SCAN+U (U = 1.7 eV on Mn)", "starting_structure": "a measured one from the Crystallography Open Database"}, "ground_state": {"method": "r²SCAN+U", "program": "dft", "energy_above_hull_meV_per_atom": 0, "magnetic_order": "antiferromagnetic", "kind_of_order_is_decided_in_this_method": false}, "notes_on_the_results": {"notes": ["A strained cell's electrons did not reach self-consistency.", "The remaining notes are on the crystal's structure and ground state.", "The magnetic order is undecided, since the lowest states are too close to rank with confidence.", "The ground state's Fermi level lies about 0.2 eV below a gap of about 1.5 eV, with 4 holes between them for every 32 atoms.", "The crystal comes out as a metal with its U, which suits insulators: a U favours moments, and an order of charges or orbitals that would open a gap can be missed."]}, "run_times": {"this_calculation": ["r²SCAN+U relaxation in a fixed cell for the elastic constants, with its SCF unconverged, 4 runs (32 atoms, 560 k-points, spin-polarised): 30 to 74 min each on 32 vCPUs (Intel Xeon), summing to 3.3 h."]}}